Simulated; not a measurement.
{"formula": "MgZnO2", "space_group": "Pmc2_1", "property": "self-trapping of a carrier as a small polaron", "of": {"carrier": "electron"}, "method": {"name": "r²SCAN supercell at one k-point, searched from several distortions in PBEsol, with the carrier's self-interaction avoided by taking its energy from an orbital of the distorted, neutral cell and its forces from a run with a twentieth of it", "program": "VASP 6.6.1, with our DFT code for the permittivities", "known_error": "In 34 cases in oxides and halides, of which only three were free holes, it agreed with measurement on whether a carrier traps itself."}, "notes": ["A starting distortion around a single atom was calculated for Zn, and for no other element.", "The remaining notes are on the crystal's structure and ground state.", "The gap in r²SCAN is typically 20 to 30% too narrow, by our tests."], "caution": "Some of these results are doubtful; see the notes after them.", "structure": {"cell": {"a": 3.265, "b": 5.614, "c": 5.153}, "sites": [["Mg", "2a", 0, 0.1706, 0], ["Zn", "2b", 0.5, 0.3329, 0.5002], ["O", "2a", 0, 0.1638, 0.6163], ["O", "2b", 0.5, 0.3324, 0.1146]], "relaxed_in": "r²SCAN", "starting_structure": "an ordered model of a disordered alloy, made by putting other elements into a structure from the Materials Project or the Crystallography Open Database and relaxing it with the learned potential PET-OMat"}, "values": {"trapping_energy_eV": 0.0}, "ground_state": {"method": "r²SCAN", "program": "our DFT code", "energy_above_hull_meV_per_atom": 51, "magnetic_order": "none"}, "notes_on_the_results": {"notes": ["The supercell has 64 atoms, and its images lie 10.0 Å apart. In that cell, at one mean-value k-point, away from Γ, VASP relaxed two starting distortions with PBEsol, in which none bound the electron, and then the likeliest of them with r²SCAN. In r²SCAN, at that k-point, the undistorted cell's lowest empty orbital is 58% on O, 32% on Zn and 10% on Mg, counting only what lies within spheres about the atoms, which would miss much of it if it is s-like.", "No self-trapped electron was found. From the likeliest starting structure it spread too far to count as localised in both functionals, even when the forces that it exerts on the atoms were artificially increased. So the trapping energy is given as 0. A large polaron, wider than the cell, isn't ruled out.", "Another form of this crystal is 1 meV per atom lower, so this one may be unstable to a distortion that this supercell can't hold."]}, "run_times": {"this_property": ["Our DFT code, r²SCAN single point (8 atoms, 90 k-points): 12 s on 4 vCPUs (Intel Xeon).", "Our DFT code, r²SCAN DFPT Γ-point phonons, permittivity and Born charges with their ground state (8 atoms, 160 k-points, further k-points of its own for the field's response): 16 s on 16 vCPUs (AMD EPYC)."]}}